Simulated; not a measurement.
{"formula": "Y5Mg4Zn", "space_group": "P4/mmm", "property": "magnetic moments under pressure", "method": {"name": "r²SCAN, from cells of slightly less and more volume with the shape and atoms relaxed, at 0 K", "program": "dft", "known_error": "In our tests of r²SCAN on three strongly magnetic metals, the net moment's fall with pressure was within 12% of the measured one in two of them, but three times too small in YFe₂, and in 29 crystals whose d ln m/d ln V was 1 or more, another meta-GGA found no magnetic order in half, and typically differed by a factor of two in the rest."}, "caution": "Some of these results are doubtful; see the notes after them.", "values": {"log_moment_slope_with_log_volume": null, "hydrostatic_bulk_modulus_GPa": 46.7}, "structure": {"cell": {"a": 3.724, "c": 19.22}, "sites": [["Y", "1a", 0, 0, 0], ["Y", "2g", 0, 0, 0.2061], ["Y", "2g", 0, 0, 0.4124], ["Mg", "2h", 0.5, 0.5, 0.1031], ["Mg", "2h", 0.5, 0.5, 0.3075], ["Zn", "1d", 0.5, 0.5, 0.5]], "relaxed_in": "r²SCAN", "starting_structure": "a calculated one from the Alexandria database"}, "ground_state": {"method": "r²SCAN", "program": "dft", "energy_above_hull_meV_per_atom": 5, "magnetic_order": "ferromagnetic", "kind_of_order_is_decided_in_this_method": false}, "notes_on_the_results": {"notes": ["With 2% less and more volume (steps of 0.02 in ln V), and the shape and atoms relaxed, in the same magnetic order, the pressure changes by +0.97 and −0.90 GPa, which is a bulk modulus of 46.7 GPa. Each 1% of volume changes a by 0.31% and c by 0.38%.", "The integral of the spin density's size, which is 0.12 μB per atom, changes by +0.80% when squeezed and by +1.40% when stretched. Those make no single slope, as where the spin state changes. The squeezed side alone gives a d ln m/d ln V of −0.40 and the stretched side 0.70, and neither counts as a result.", "The remaining notes are on the crystal's structure and ground state.", "The magnetic order is undecided, since a rougher run with opposed spins, which are slight within the atomic spheres, ended near or below parallel spins and wasn't followed up. DFT often gives a metal weak moments that the real one lacks, so this one's may not be real."]}, "run_times": {"this_property": ["r²SCAN relaxation in a fixed cell, 5 runs (10 atoms, 507 k-points, spin-polarised): from 28 s (3 steps) to 63 s (4 steps) on 16 vCPUs, summing to 3.5 min."]}}